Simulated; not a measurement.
{"formula": "TlCl", "space_group": "Cmcm", "property": "electric field gradients and quadrupole couplings", "method": {"name": "r²SCAN+rVV10", "program": "dft", "known_error": "In our tests on 74 crystals, 83 quadrupole couplings of various elements lay typically 10% from the measured ones, and within 25% four times in five, though small ones can be far off."}, "notes": ["The gradients are for atoms at rest. Vzz is the tensor's principal value of largest size. A coupling is the size of eQVzz/h, for the isotope's tabulated quadrupole moment Q (Stone, IAEA, INDC(NDS)-0833, 2021).", "Spin–orbit coupling is left out, which can move the gradients at and beside Tl. In our tests it moved some heavy elements' by next to nothing, and Bi's in Bi₂Se₃ by over half.", "We haven't compared a gradient at Tl with measurement, so the known error doesn't cover it.", "The remaining notes are on the crystal's structure and ground state.", "A real form can lie above another if it is made at high pressure or temperature. DFT can also misrank two forms, as r²SCAN puts rutile above anatase, and hcp Co above bcc.", "Without spin–orbit coupling, the gap in r²SCAN+rVV10 of a halide of Tl or Pb is typically about 10% too narrow.", "With spin–orbit coupling a gap in r²SCAN+rVV10 is usually too narrow, so it needn't be nearer the real one than the gap without."], "values": {"sites": {"Tl": {"Vzz_1e21_V_per_m2": 4.79, "asymmetry": 0.66}, "Cl": {"Vzz_1e21_V_per_m2": -0.87, "asymmetry": 0.39, "Vzz_axis": "along a", "isotope": "35Cl", "quadrupole_coupling_size_MHz": 1.72, "highest_NQR_line_MHz": 0.884}}}, "structure": {"cell": {"a": 4.131, "b": 11.875, "c": 4.788}, "sites": [["Tl", "4c", 0, 0.1107, 0.25], ["Cl", "4c", 0, 0.3606, 0.25]], "relaxed_in": "r²SCAN+rVV10", "starting_structure": "a calculated one from the Materials Project"}, "ground_state": {"method": "r²SCAN+rVV10", "program": "dft", "energy_above_hull_meV_per_atom": 14, "magnetic_order": "none"}, "notes_on_the_results": {"notes": ["By Löwdin's projections, Cl's p orbital along the axis of Vzz holds 1.82 electrons, and the two across it 1.80 each on average. These counts move charge from anions to cations, so they compare only between sites with like neighbours, and to about 0.03 electron. In our tests an imbalance of under 0.2 electron followed the gradient poorly.", "The remaining notes are on the crystal's structure and ground state.", "The crystal lies 14 meV per atom above another structure of this formula, a measured one (COD 9008794) in space group Pm-3m."]}, "run_times": {"this_property": ["r²SCAN+rVV10 single point with electric field gradients (4 atoms, 320 k-points): 7 s on 4 vCPUs (AMD EPYC).", "r²SCAN+rVV10 single point (4 atoms, 320 k-points): 9 s on 4 vCPUs (AMD EPYC).", "Together these used 64 vCPU-seconds."]}}